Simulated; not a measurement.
{"formula": "HfPt12In3", "space_group": "P4/mmm", "property": "orbital make-up of the electronic states", "method": {"name": "r²SCAN, with Löwdin's projections of the states", "program": "our DFT code", "known_error": "In our tests on 61 crystals, our DFT code and VASP agreed within 0.05 eV on a centre and 1 point on a share nine times in ten, but another choice of orbitals often changes a share by 10 to 60% of itself, and typically moves a centre by 0.1 eV, or by 0.3 for an early metal's d and 0.7 for a metal's p."}, "notes": ["Our DFT code projects the states on free atoms' orbitals, made orthogonal by Löwdin's method, and our own script averages over energy, so counts and shares are approximate.", "A shell's centre is the mean energy of the middle 80% of its filled states, over all its element's atoms, and its marks are the means around their 10% and 90% points. Its count includes its share of the bonds, so a formally empty shell has one too.", "Energies are from the Fermi level, and states are counted down to −12 eV, or −17 for Hf 5d, In 5s and In 5p. A shell may have gaps between its marks, so its centre is a mean and needn't be a level. Weight in a distant band can pull a mark far out, and the centre too.", "Densities of states are of both spins, and are converged to about 5%, except beside narrow peaks and in dips. Those at the Fermi level are averaged over about 0.1 eV, so beside a steep edge they take in its tail.", "The rest of the states lies in shells that aren't named, such as most elements' outer s, or in no orbital, as between the atoms. Most metals' empty p shells aren't projected on, so their neighbours' counts and shares take in part of that weight.", "These states are calculated without spin–orbit coupling, which would split Hf 5d, In 5p and Pt 5d."], "structure": {"cell": {"a": 4.013, "c": 16.038}, "sites": [["Hf", "1a", 0, 0, 0], ["Pt", "1c", 0.5, 0.5, 0], ["Pt", "1d", 0.5, 0.5, 0.5], ["Pt", "2h", 0.5, 0.5, 0.2489], ["Pt", "4i", 0, 0.5, 0.1223], ["Pt", "4i", 0, 0.5, 0.3751], ["In", "1b", 0, 0, 0.5], ["In", "2g", 0, 0, 0.2515]], "relaxed_in": "r²SCAN", "starting_structure": "a calculated one from the Alexandria database"}, "values": {"filled_shells": {"Hf 5d": {"electrons_per_atom": 2.9, "centre_eV": -3.76, "lower_mark_eV": -6.3, "upper_mark_eV": -1.0}, "Pt 5d": {"electrons_per_atom": 9.0, "centre_eV": -3.24, "lower_mark_eV": -5.6, "upper_mark_eV": -1.0}, "In 5s": {"electrons_per_atom": 1.2, "centre_eV": -6.29, "lower_mark_eV": -9.1, "upper_mark_eV": -0.7}, "In 5p": {"electrons_per_atom": 2.1, "centre_eV": -4.7, "lower_mark_eV": -7.6, "upper_mark_eV": -1.5}}, "states_at_the_fermi_level_per_eV_per_atom": 0.66, "mean_states_per_eV_per_atom_in_ranges_from_the_fermi_level": {"−1.5 to 0 eV": 0.88, "−0.3 to 0 eV": 0.77, "0 to 0.3 eV": 0.47, "0 to 1.5 eV": 0.23}, "shares_at_the_fermi_level_percent": {"Pt 5d": 85, "In 5s": 3, "In 5p": 3, "Hf 5d": 2, "the rest": 7}, "states_at_the_fermi_level_per_eV_per_atom_of_its_element": {"Hf 5d": 0.18, "Pt 5d": 0.75, "In 5s": 0.11, "In 5p": 0.097}}, "ground_state": {"method": "r²SCAN", "program": "our DFT code", "energy_above_hull_meV_per_atom": 0, "magnetic_order": "none"}, "notes_on_the_results": {"notes": ["Within 1.5 eV of the Fermi level the density of states, per eV and atom and averaged over about 0.1 eV, is highest (1.41) at the lower end of that range. Within 1.5 eV of the Fermi level it is lowest (0.064) at +0.75 eV."]}, "run_times": {"this_property": ["Our DFT code, r²SCAN single point with density of states (16 atoms, 243 k-points, 1,024-point k-mesh for the density of states): 34 s on 16 vCPUs (AMD EPYC)."]}}